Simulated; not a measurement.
{"fragment": "NH3", "formula": "H3N", "covered_by": "(MeCp)*, 3 in the cell, or 1.9 a nm²", "abbreviations": {"MeCp": "methylcyclopentadienyl, C6H7"}, "face": "Rh(111)", "about": "Part of a network of reactions for the thermal atomic layer deposition of Rh on itself. The slab was cut from the crystal at rev-vdW-DF2's lattice (a = 3.811 Å), and is 6.6 Å thick, with its lowest 50% of atoms held. In rev-vdW-DF2's tests of this slab with Cl, CO and an adatom, a finer k-mesh than the energies' moved an energy of adsorption by up to 0.01 eV (0.6%), a wider cell (where the site was the same) by 0.04 eV (2.1%), and more held layers by 0.06 eV (3.0%), where the percentages are of those energies' mean size. The clean slab has no moment in rev-vdW-DF2, but r²SCAN+rVV10 has a magnetic state that is 3 meV an atom lower, which isn't used.", "method": "Plane-wave PAW DFT in our DFT code. rev-vdW-DF2 made the structures and vibrations, from starts that learned potentials proposed, and r²SCAN+rVV10, optB88-vdW and RPBE are single points on those structures. optB88-vdW is close kin to rev-vdW-DF2, so their agreement shows little. RPBE has no dispersion, so it binds large fragments too weakly, to the slab and to each other. A star marks what is adsorbed. Energies are electronic, with no zero-point energy unless they say so. PET-MAD ran with D3 dispersion. The slab is Rh100, with its lowest 50 atoms held, in a cell of 1.57 nm² by 25 Å, with a dipole correction. Its k-mesh is 2×2 shifted for structures and 3×3 for energies, which are extrapolated from a Gaussian smearing of 0.2 eV. Each energy had a search for lower electronic states. rev-vdW-DF2's also tested for a magnet, and the other methods have spin only where it found one. In a bond or a structure the slab's atoms are marked (s) and the layer's (l), and z is from the slab's highest atom under the layer alone. Atoms count as bonded within 1.22 times the sum of their covalent radii plus 0.1 Å, and hollows of different stacking aren't told apart. Wavenumbers are with the slab held still, so by the reduced mass the stretch of a bond to one of its atoms is too low, by up to about half where that atom is much the lighter. The layer is held still too, so the stretch of a heavy atom's bond to one of its light atoms can be several times too low. The layer's copies are spectators, and whatever the equation names is added to them. Every structure has that same count, which stay whole on the slab but are arranged anew, and its energy is taken against the layer alone, as its own search arranged it, which needn't be the lowest way. What is added can squeeze the spectators into the rest of a small cell, which can cost more than on a wide face at this coverage. Only a metal atom that is added, bare or in a complex, may bond to spectators, and not if one of its ligands is their like. Any other bond to one counts as another species, and so as another step. Whether such a layer would form, or last at a process's temperature, isn't tested here.", "the_layer_alone_in_rev-vdW-DF2": {"copies_by_their_bonds": {"C to 1 Rh (×5)": 3}}, "known_errors": ["Against 9 binding energies of H, O and small molecules on Ru, Rh and Ir, derived from measurements, the mean absolute error was 0.33 eV (29% of the mean size) in rev-vdW-DF2, 0.49 (43%) in r²SCAN+rVV10, 0.33 (29%) in optB88-vdW and 0.29 (25%) in RPBE. In rev-vdW-DF2, all of them were too strong. RPBE's error is mostly that of NH₃ and two alkanes, which it binds too weakly or not at all. In rev-vdW-DF2, 7 differences between them of over 0.2 eV (0.61 on average) were 25% off, and 100% had the right sign. So rev-vdW-DF2 missed our pass mark (0.2 eV and 25%, with differences under 50% off and 85% right in sign). Trends between faces are barely tested. No measured case had a halogen, a precursor or a large ligand, or was on Mo or a compound.", "That check is of clean faces. Among spectators only two values were checked, water's binding among O on Ru and CO's barrier to burning among O on Rh (with 0.44 of a layer, against the measured 0.5), and the mean absolute error was 0.18 eV (20% of the mean size) in rev-vdW-DF2, 0.33 (37%) in r²SCAN+rVV10, 0.18 (21%) in optB88-vdW and 0.27 (30%) in RPBE. These are too few for a pass.", "A lower arrangement may exist. A fragment that is no step's reactant has seldom had such a start.", "Of 161 random states and tops on covered faces, a search twice as long from another seed found one lower by over 0.1 eV for 29 (18%), by 1.12 eV at most, and only a higher one for 25. It found one for 1 of the 2 that had none.", "In 14 random cases with no spin in the narrower cells, VASP's r²SCAN+rVV10 gave the saddles' heights over their two ends within 0.008 eV of this program's on average (1.0% of their mean size), and 0.04 eV at worst."], "search": "The learned potential PET-MAD relaxed 69 starts, and then 32 changes to the lowest. Another learned potential relaxed the lowest again. DFT relaxed 4 of the proposed structures.", "reaction": "NH3(g) → NH3*", "its_energy_eV": {"covered": {"rev-vdW-DF2": -0.87, "r²SCAN+rVV10": -0.97, "optB88-vdW": -0.88, "RPBE": -0.2, "range": "0.77 eV, 105% of their mean size (0.10 eV without RPBE)", "signs": "agree"}, "clean": {"rev-vdW-DF2": -1.14, "r²SCAN+rVV10": -1.26, "optB88-vdW": -1.13, "RPBE": -0.59}}, "rise_from_the_clean_face_eV": {"rev-vdW-DF2": 0.26, "r²SCAN+rVV10": 0.29, "optB88-vdW": 0.25, "RPBE": 0.39, "range": "0.14 eV, 47% of their mean size (0.04 eV without RPBE)", "signs": "agree"}, "in_rev-vdW-DF2": {"bonded": "N to 1 Rh", "bonded_on_the_clean_face": "N to 1 Rh", "bonds_to_the_slab_Å": {"N1–Rh(s)": [2.14]}, "own_bonds_Å": {"N1–H2": 1.02, "N1–H3": 1.02, "N1–H4": 1.02}, "bader_charge_e": 0.15, "bader_charges_e": {"N1": -0.98, "H2": 0.38, "H3": 0.38, "H4": 0.38}, "work_function_eV": {"the_layer_alone": 3.85, "with_it": 3.58}, "wavenumbers_cm-1": "83 111 113 346 588 588 1086 1565 1566 3300 3428 3430", "to_the_nearest_spectators_Å": ["H4–H(l) 3.48", "H2–H(l) 3.48", "H3–H(l) 3.48"], "structure_Å": "N1 0.00 0.00 2.04; H2 0.01 0.97 2.38; H3 -0.84 -0.47 2.38; H4 0.83 -0.50 2.38; Rh(s) 0.00 0.00 -0.10; H(l) 3.36 -2.87 2.63; H(l) 0.80 4.35 2.63; H(l) -4.17 -1.48 2.63"}, "notes": ["Some of the clean face's values are from a cell of another width."], "run_times": ["a search for a fragment's layers with the learned potential PET-MAD (191 atoms): 3,828 s on 16 vCPUs (AMD EPYC).", "anneals by molecular dynamics, and relaxations with a learned potential, and not DFT (139 atoms): 109 s on one shared H100.", "relaxations with a learned potential, and not DFT, 2 runs (139 to 143 atoms): 2 to 3 s each on one shared H100.", "rev-vdW-DF2 relaxation of a slab in our DFT code, 8 runs (139 to 143 atoms): 235 to 990 s each on 16 vCPUs (AMD EPYC, Intel Xeon).", "a run of our DFT code that needed more memory (139 atoms): 1,418 s on 16 vCPUs (AMD EPYC).", "rev-vdW-DF2 single point on a slab in our DFT code, with a search for lower electronic states (139 atoms): 635 s on 32 vCPUs (AMD EPYC).", "a search for a fragment's poses with the learned potential PET-MAD (104 atoms): 98 s on 16 vCPUs (AMD EPYC).", "a search for a fragment's poses among spectators with the learned potential PET-MAD (143 atoms): 390 s on 16 vCPUs (AMD EPYC).", "rev-vdW-DF2 single point on a slab in our DFT code, with a search for lower electronic states, 3 runs (139 to 143 atoms): 92 to 3,628 s each on 16 vCPUs (AMD EPYC, Intel Xeon).", "r²SCAN+rVV10 single point on a slab in our DFT code, with a search for lower electronic states, 2 runs (139 to 143 atoms): 1,041 to 1,413 s each on 16 vCPUs (Intel Xeon).", "optB88-vdW single point on a slab in our DFT code, with a search for lower electronic states, 2 runs (139 to 143 atoms): 217 to 456 s each on 16 vCPUs (Intel Xeon).", "RPBE single point on a slab in our DFT code, with a search for lower electronic states, 2 runs (139 to 143 atoms): 117 to 119 s each on 16 vCPUs (AMD EPYC, Intel Xeon).", "rev-vdW-DF2 force constants of an adsorbate by finite differences in our DFT code (143 atoms): 2,886 s on 16 vCPUs (Intel Xeon)."]}